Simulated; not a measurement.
{"material": "amorphous SiO₂/largely crystalline HfO₂ with an oxide layer of 50% Na and 50% Tc, at 10.9×10¹⁴ cations/cm²", "family": "thinner and thicker dipole layers between amorphous silica and largely crystalline hafnia", "design": {"dopant": "Na", "codopant": "Tc", "share": 50, "cations": 12}, "added_cations_1e14_per_cm2": {"Na": 5.44, "Tc": 5.44}, "method": "Learned potentials made this structure. NEP89 quenched the two films, and PET-MAD relaxed them, and then, with every mass set to 25 u, melted the middle of the stack at 5000 K, held it at 3200 K for 4.5 ps, cooled it to 1400 K in 9 ps and then to 100 K, and relaxed it. r²SCAN at 500 eV (PAW, Γ point, dipole correction) then relaxed it for up to 12 steps, towards 0.12 eV/Å. Atoms tagged 0 stayed where the potentials put them, and those tagged 2 moved as one body. The undoped stacks' and crystalline oxides' values were calculated beforehand in the DFT code, with the same PAW files. A threshold shift is the vacuum step of a blank, which is the same stack with a layer of HfO₂, less this stack's. In trials with Tc alone, at eight cations a cell, no chain of bonds joined the silica to the hafnia in 8 of 11 cells. The shift of such a cell is that of two separate faces with the oxide between them, and not of a bonded gate stack. The blank's layer has as many cations as this one. What HSE06 adds to the blank is taken from a blank with eight. No cell was tested for whether bonds still join the silica to the hafnia.", "check_against_measurements": "At this dose the method failed its check. With La, Al and Y, mean shifts from the blank were 0.37 V off, where predicting no shift gives 0.29, though the three came out in the measured order. From the stack with no layer, which wasn't the check's zero, they were 0.20 V off. The measured values were interpolated or scaled from other doses, and the other elements and quantities are unchecked at this one. No measured shift was compared for Na. No measured shift was compared for Tc.", "limits": "There is no silicon channel, gate metal or fixed charge, and the layer was put at the interface by hand. The potentials have no explicit long-range electrostatics. PET-MAD's energies favour large dipoles more than r²SCAN's do, so it probably exaggerates differences between layers. The slab's free faces can set its gap. The melt's height is fixed by an assumed volume for each oxide, which the added thickness mostly repeats.", "note": "This is one small glass. Its step scatters from glass to glass by 0.6 to 1.2 V, depending on the layer, so only the mean of many is a prediction. A state's shares are as the DFT code divides it among the atoms, and another division would give other shares.", "zero_of_the_shifts": "The blank only adds HfO₂ to HfO₂, which should shift nothing, yet its vacuum step lies 0.41 ± 0.05 V from that of the stack with no layer, for an unknown cause. So the zero of these shifts is unsure by about that much, and those from the blank were mostly more negative than the measured ones.", "r2SCAN": {"vacuum_step_hafnia_less_silica_eV": -1.316, "slab_gap_eV": 0.698, "highest_filled_state_shares": {"O": 0.94, "Si": 0.05, "Hf": 0.0, "Tc": 0.0, "Na": 0.01}, "lowest_empty_state_shares": {"O": 0.5, "Si": 0.01, "Hf": 0.01, "Tc": 0.48, "Na": 0.0}, "threshold_shift_V": -0.494, "largest_force_left_eV_per_angstrom": 0.086, "dopants": {"Na": {"effective_coordination_number": 4.25, "oxygen_bond_angstrom": 2.348, "share_of_its_oxygens_on_Si": 0.25, "share_of_its_oxygens_on_Hf": 0.29}, "Tc": {"effective_coordination_number": 3.94, "oxygen_bond_angstrom": 1.712, "share_of_its_oxygens_on_Si": 0.04, "share_of_its_oxygens_on_Hf": 0.33}}, "Si_O_Si_bridges": 46, "oxygens_on_one_Si": 4, "O_O_bonds": 0}, "structure_from_the_learned_potentials": {"cell_angstrom": [10.5, 10.5, 32.0], "elements": "O Si Si Si O O O Si O O O Si Si O Si O Si Si Si O Si O O Si O O O Si Si O O O O O Si O O Si O O Si O O O O Si O O Si O O O O Si O Si O O O Si Si O O Si O O O O O O O O Hf O O Hf O O O O Hf O O Hf Hf O Hf O O O Hf O Hf O O O O O Hf O Hf O O O Hf O O Hf O O Hf Hf O O Hf O O O O Hf Hf O O O O Hf O Hf O O Hf O O O Hf O O O Hf O Hf O O Hf O O O Tc O O O Na O O O Tc O O Na Tc Tc Na O O O O Tc Tc O O Na O O O O Na Na O O O", "tags": "111000111110010001101110010110011100010110000011001010110000011100100001212122111212211222111112212121112212111121222211221111222212112222221121111111111111111111111111111111111111", "positions_angstrom": [[3.836, 2.711, 12.211], [4.242, 4.054, 11.384], [6.346, 7.444, 9.052], [1.159, 3.825, 5.896], [6.919, 7.622, 5.911], [6.469, 1.469, 6.133], [10.076, 4.188, 9.851], [8.823, 3.681, 10.769], [9.768, 0.291, 12.64], [7.613, 0.651, 11.218], [5.584, 9.509, 13.575], [8.874, 3.632, 6.221], [10.361, 4.846, 8.396], [3.233, 0.254, 13.446], [3.841, 4.795, 5.7], [1.033, 4.197, 7.482], [7.846, 0.888, 6.81], [7.198, 1.323, 9.782], [4.751, 10.056, 9.78], [4.77, 3.497, 5.3], [6.726, 5.547, 11.46], [10.102, 1.035, 10.106], [3.668, 8.005, 12.688], [8.081, 8.376, 6.795], [1.217, 0.791, 8.132], [8.234, 4.975, 11.601], [1.856, 8.238, 7.313], [4.216, 9.555, 12.786], [0.534, 10.443, 9.307], [8.982, 2.022, 6.514], [10.392, 9.069, 8.765], [5.854, 4.176, 11.544], [5.589, 8.641, 9.828], [6.027, 6.618, 12.457], [2.26, 1.358, 7.03], [3.602, 4.779, 7.299], [3.718, 9.927, 8.523], [8.465, 1.33, 12.502], [2.317, 4.683, 5.107], [7.694, 2.884, 9.869], [2.807, 1.731, 12.966], [7.567, 8.204, 8.355], [1.594, 2.268, 5.881], [10.159, 4.002, 5.27], [4.715, 6.122, 5.378], [6.066, 3.047, 6.184], [3.653, 5.444, 11.962], [5.616, 0.93, 9.604], [0.318, 7.854, 7.789], [0.245, 6.421, 8.562], [1.303, 10.049, 10.726], [8.157, 9.908, 6.254], [1.424, 1.75, 12.146], [4.162, 3.597, 8.241], [9.248, 2.678, 11.952], [4.368, 6.542, 13.004], [7.372, 3.883, 5.659], [3.384, 2.216, 7.842], [7.768, 0.681, 8.396], [3.17, 9.232, 7.147], [5.41, 7.195, 6.388], [3.933, 3.904, 9.798], [6.819, 6.307, 10.047], [0.393, 0.674, 11.539], [5.585, 6.609, 7.903], [2.811, 0.039, 6.253], [4.15, 10.145, 11.25], [9.612, 7.793, 6.668], [8.996, 4.578, 7.544], [4.389, 8.449, 6.456], [5.712, 3.369, 7.756], [4.42, 6.106, 14.497], [4.216, 0.036, 26.464], [5.964, 1.858, 19.232], [5.688, 0.037, 25.079], [3.168, 0.107, 22.594], [2.924, 8.794, 26.836], [8.208, 7.035, 24.885], [1.167, 0.825, 16.185], [7.672, 9.19, 19.056], [0.529, 1.857, 21.457], [8.212, 3.536, 24.886], [1.86, 5.225, 23.164], [4.216, 3.536, 26.467], [6.8, 5.289, 25.371], [4.184, 8.823, 22.529], [0.619, 8.577, 21.555], [5.683, 7.038, 25.077], [0.117, 1.786, 26.887], [0.117, 8.788, 26.89], [5.651, 1.792, 21.48], [7.345, 5.244, 23.155], [8.371, 3.337, 22.81], [6.984, 1.814, 23.274], [0.666, 2.062, 19.459], [2.963, 0.037, 24.878], [5.364, 8.785, 26.892], [6.948, 6.942, 21.233], [9.468, 3.536, 26.467], [0.92, 5.108, 19.36], [1.55, 5.291, 25.365], [7.03, 8.797, 23.323], [9.09, 7.943, 13.268], [9.924, 6.672, 21.807], [1.553, 1.788, 25.364], [0.432, 7.04, 25.074], [10.019, 3.794, 21.774], [6.803, 1.786, 25.372], [1.809, 1.898, 23.127], [9.448, 0.14, 17.596], [1.904, 3.425, 18.988], [8.161, 7.22, 22.712], [5.688, 3.538, 25.08], [4.483, 5.472, 22.828], [1.552, 8.789, 25.363], [0.437, 0.038, 25.074], [0.115, 5.288, 26.89], [5.362, 5.288, 26.893], [2.438, 2.551, 14.388], [3.297, 3.562, 22.759], [9.466, 7.037, 26.467], [8.214, 0.03, 24.886], [10.437, 8.65, 19.458], [1.71, 8.666, 23.264], [4.608, 3.589, 21.18], [8.075, 0.016, 22.739], [2.961, 3.539, 24.883], [9.471, 0.034, 26.466], [8.174, 5.289, 26.84], [8.177, 1.789, 26.842], [0.797, 5.304, 21.348], [2.921, 5.293, 26.836], [9.477, 1.547, 22.749], [7.131, 3.436, 21.286], [6.802, 8.787, 25.37], [2.956, 7.046, 24.881], [0.436, 3.539, 25.074], [2.924, 1.79, 26.836], [4.213, 7.039, 26.465], [5.365, 1.786, 26.893], [3.272, 7.129, 22.802], [5.241, 7.0, 17.625], [8.174, 8.786, 26.843], [5.988, 5.163, 21.399], [8.369, 5.77, 14.796], [9.297, 0.51, 20.403], [10.124, 2.652, 14.904], [1.114, 2.387, 15.605], [10.35, 7.515, 15.757], [5.448, 1.36, 16.57], [4.726, 9.952, 18.356], [0.306, 6.787, 17.913], [8.51, 6.169, 17.795], [1.973, 7.075, 21.215], [4.096, 0.612, 20.915], [4.842, 1.13, 18.141], [7.606, 1.614, 13.766], [6.816, 4.275, 16.608], [5.491, 7.752, 15.428], [7.584, 4.752, 18.05], [9.206, 9.894, 19.08], [6.811, 0.109, 15.076], [3.304, 1.962, 18.244], [9.374, 9.001, 22.396], [8.64, 3.534, 18.538], [3.596, 4.766, 18.325], [8.891, 7.392, 14.868], [4.017, 6.421, 18.642], [2.655, 7.371, 18.334], [7.681, 8.39, 15.6], [5.651, 8.878, 20.671], [2.034, 3.487, 21.098], [4.35, 1.809, 23.099], [1.328, 3.527, 16.907], [1.401, 10.454, 21.394], [7.202, 8.851, 12.135], [7.028, 3.732, 14.373], [6.82, 0.177, 21.28], [4.463, 6.602, 20.335], [6.342, 5.024, 19.276]]}, "structure_after_r2SCAN": {"cell_angstrom": [10.5, 10.5, 32.0], "elements": "O Si Si Si O O O Si O O O Si Si O Si O Si Si Si O Si O O Si O O O Si Si O O O O O Si O O Si O O Si O O O O Si O O Si O O O O Si O Si O O O Si Si O O Si O O O O O O O O Hf O O Hf O O O O Hf O O Hf Hf O Hf O O O Hf O Hf O O O O O Hf O Hf O O O Hf O O Hf O O Hf Hf O O Hf O O O O Hf Hf O O O O Hf O Hf O O Hf O O O Hf O O O Hf O Hf O O Hf O O O Tc O O O Na O O O Tc O O Na Tc Tc Na O O O O Tc Tc O O Na O O O O Na Na O O O", "tags": "111000111110010001101110010110011100010110000011001010110000011100100001212122111212211222111112212121112212111121222211221111222212112222221121111111111111111111111111111111111111", "positions_angstrom": [[3.813, 2.698, 12.209], [4.213, 4.045, 11.381], [6.346, 7.447, 9.055], [1.159, 3.825, 5.896], [6.919, 7.622, 5.911], [6.469, 1.469, 6.133], [10.057, 4.194, 9.859], [8.804, 3.679, 10.779], [9.788, 0.261, 12.611], [7.614, 0.625, 11.199], [5.487, 9.483, 13.588], [8.874, 3.632, 6.221], [10.361, 4.846, 8.396], [3.146, 0.232, 13.402], [3.841, 4.795, 5.7], [1.033, 4.197, 7.482], [7.846, 0.888, 6.81], [7.196, 1.322, 9.775], [4.754, 10.065, 9.768], [4.77, 3.497, 5.3], [6.687, 5.537, 11.478], [10.104, 1.035, 10.093], [3.611, 8.004, 12.58], [8.081, 8.376, 6.795], [1.217, 0.791, 8.132], [8.198, 4.96, 11.621], [1.856, 8.238, 7.313], [4.148, 9.545, 12.752], [0.537, 10.441, 9.3], [8.982, 2.022, 6.514], [10.392, 9.069, 8.765], [5.824, 4.163, 11.503], [5.591, 8.653, 9.824], [5.958, 6.578, 12.484], [2.26, 1.358, 7.03], [3.602, 4.779, 7.299], [3.718, 9.927, 8.523], [8.47, 1.272, 12.488], [2.317, 4.683, 5.107], [7.685, 2.881, 9.872], [2.77, 1.731, 12.953], [7.567, 8.204, 8.355], [1.594, 2.268, 5.881], [10.159, 4.002, 5.27], [4.715, 6.122, 5.378], [6.066, 3.047, 6.184], [3.613, 5.416, 11.978], [5.614, 0.94, 9.594], [0.318, 7.854, 7.789], [0.245, 6.421, 8.562], [1.321, 10.062, 10.714], [8.157, 9.908, 6.254], [1.39, 1.787, 12.132], [4.162, 3.597, 8.241], [9.205, 2.662, 11.968], [4.296, 6.554, 13.002], [7.372, 3.883, 5.659], [3.384, 2.216, 7.842], [7.768, 0.681, 8.396], [3.17, 9.232, 7.147], [5.41, 7.195, 6.388], [3.897, 3.898, 9.795], [6.811, 6.338, 10.085], [0.4, 0.676, 11.516], [5.585, 6.609, 7.903], [2.811, 0.039, 6.253], [4.149, 10.172, 11.234], [9.612, 7.793, 6.668], [8.996, 4.578, 7.544], [4.389, 8.449, 6.456], [5.712, 3.369, 7.756], [4.246, 6.221, 14.516], [4.169, -0.121, 26.583], [5.87, 1.582, 19.33], [5.641, -0.12, 25.198], [3.092, -0.044, 22.708], [2.876, 8.636, 26.955], [8.161, 6.878, 25.003], [1.214, 0.684, 16.178], [7.626, 9.025, 19.09], [0.473, 1.71, 21.576], [8.165, 3.379, 25.004], [1.808, 5.074, 23.28], [4.169, 3.379, 26.585], [6.753, 5.132, 25.489], [4.106, 8.67, 22.642], [0.557, 8.415, 21.656], [5.636, 6.88, 25.195], [0.07, 1.629, 27.006], [0.07, 8.63, 27.008], [5.591, 1.632, 21.6], [7.279, 5.084, 23.261], [8.31, 3.176, 22.92], [6.923, 1.654, 23.391], [0.642, 1.905, 19.578], [2.916, -0.12, 24.997], [5.317, 8.628, 27.011], [6.92, 6.766, 21.314], [9.421, 3.379, 26.586], [0.898, 4.923, 19.462], [1.503, 5.134, 25.484], [6.974, 8.621, 23.439], [8.852, 7.986, 13.416], [9.887, 6.517, 21.935], [1.506, 1.631, 25.482], [0.385, 6.882, 25.193], [9.977, 3.649, 21.926], [6.756, 1.629, 25.491], [1.748, 1.75, 23.248], [9.447, -0.064, 17.634], [1.9, 3.249, 19.134], [8.107, 7.054, 22.813], [5.641, 3.38, 25.198], [4.422, 5.34, 22.887], [1.505, 8.632, 25.481], [0.39, -0.119, 25.192], [0.068, 5.131, 27.008], [5.314, 5.131, 27.011], [2.41, 2.511, 14.411], [3.252, 3.418, 22.877], [9.419, 6.88, 26.585], [8.167, -0.127, 25.005], [10.383, 8.5, 19.564], [1.626, 8.5, 23.379], [4.551, 3.425, 21.276], [7.988, -0.159, 22.857], [2.914, 3.382, 25.001], [9.424, -0.123, 26.584], [8.127, 5.132, 26.959], [8.13, 1.632, 26.96], [0.752, 5.151, 21.45], [2.874, 5.136, 26.954], [9.395, 1.371, 22.804], [7.076, 3.269, 21.398], [6.754, 8.63, 25.488], [2.909, 6.889, 24.999], [0.388, 3.382, 25.193], [2.877, 1.632, 26.954], [4.166, 6.882, 26.584], [5.318, 1.629, 27.011], [3.193, 6.979, 22.927], [5.255, 6.689, 17.587], [8.127, 8.629, 26.961], [5.942, 5.0, 21.474], [8.112, 5.752, 14.865], [9.21, 0.384, 20.404], [10.123, 2.553, 15.022], [1.138, 2.265, 15.669], [10.125, 7.421, 15.863], [5.278, 0.854, 16.752], [4.568, 9.614, 18.692], [0.294, 6.596, 17.961], [8.571, 5.74, 17.887], [1.932, 6.918, 21.316], [4.004, 0.479, 21.037], [4.709, 0.77, 18.346], [7.629, 1.486, 13.776], [6.925, 3.778, 16.748], [5.204, 7.864, 15.532], [7.603, 4.367, 18.197], [9.155, 9.732, 19.13], [6.731, 0.049, 15.094], [3.201, 1.649, 18.391], [9.283, 8.851, 22.43], [8.592, 3.18, 18.854], [3.618, 4.487, 18.381], [8.651, 7.367, 14.994], [4.026, 6.163, 18.622], [2.657, 7.086, 18.28], [7.464, 8.345, 15.786], [5.585, 8.69, 20.773], [1.992, 3.332, 21.225], [4.294, 1.658, 23.219], [1.375, 3.349, 17.003], [1.326, 10.3, 21.523], [7.09, 8.83, 12.13], [7.424, 3.595, 14.467], [6.742, 0.007, 21.396], [4.451, 6.4, 20.307], [6.319, 4.784, 19.339]]}, "run_times": ["melt and quench of 2 cells with the learned potential PET-MAD, 64 runs (180 atoms): 3,535 to 6,091 s each on 4 vCPUs (AMD EPYC).", "r²SCAN relaxation, 128 runs (180 atoms): 208 to 1,401 s each on 16 vCPUs (AMD EPYC, Intel Xeon).", "HSE06 single point (180 atoms): 2,008 s on 16 vCPUs (AMD EPYC)."]}